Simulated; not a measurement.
{"formula": "YbY2Se4", "space_group": "Pnma", "property": "relaxed structure and formation energy", "method": {"name": "r²SCAN+rVV10", "program": "dft", "known_error": "On compounds with a large volume per atom in our tests, it missed measured formation enthalpies by 0.06 eV per atom and volumes by 1.7% on average. Its competing phases and elements may have used any of our builds. Put on one zero, their energies agreed within 0.13 meV per atom in nine of ten, but about one magnetic run in fifty ended in another state."}, "notes": ["A learned potential took the relaxation's first steps, and DFT finished it. No distortion of lower symmetry was looked for, except any that an order of spins or orbitals brings, so the crystal may be unstable against one.", "The hull is built from a list of measured and predicted phases of these elements, in the same method. Most of those were relaxed by a learned potential and then loosely by DFT, which in a few left the potential's cell as it was.", "In our tests the cohesive energies of 22 transition metals missed by 0.4 eV per atom on average, and a compound carries its elements' errors in proportion.", "The states at the Fermi level are averaged over about 0.1 eV.", "A label such as Y1 counts that element's sites, in the structure's order.", "The formation energy is relative to fcc Yb, hcp Y (ferromagnetic in r²SCAN+rVV10, unlike the real metal; the moments lower that metal by about 40 meV per Y atom) and trigonal Se.", "r²SCAN binds trivalent Yb too weakly, by about 0.6 eV for each Yb atom beyond its usual error, and divalent YbCl₂ by 0.4, in our tests against measurement."], "structure": {"cell": {"a": 13.396, "b": 4.008, "c": 13.605}, "sites": [["Yb", "4c", 0.1302, 0.25, 0.0844], ["Y", "4c", 0.3528, 0.25, 0.2997], ["Y", "4c", 0.3912, 0.25, 0.9204], ["Se", "4c", 0.0274, 0.25, 0.8867], ["Se", "4c", 0.246, 0.25, 0.4805], ["Se", "4c", 0.2856, 0.25, 0.736], ["Se", "4c", 0.466, 0.25, 0.1205]], "relaxed_in": "r²SCAN+rVV10", "before_relaxation": {"source": "a calculated one from the Materials Project", "space_group": "Pnma", "cell": {"a": 13.525, "b": 4.07, "c": 13.806}, "sites": [["Yb", "4c", 0.1287, 0.25, 0.0813], ["Y", "4c", 0.3525, 0.25, 0.2971], ["Y", "4c", 0.3921, 0.25, 0.9176], ["Se", "4c", 0.0293, 0.25, 0.8845], ["Se", "4c", 0.2454, 0.25, 0.4763], ["Se", "4c", 0.2857, 0.25, 0.7352], ["Se", "4c", 0.4649, 0.25, 0.1183]]}}, "values": {"formation_energy_eV_per_atom": -2.224, "energy_above_hull_meV_per_atom": 0, "cohesive_energy_eV_per_atom": 5.33, "band_gap_eV": 0.0, "states_at_fermi_level_per_eV_per_atom": 0.38, "unenhanced_sommerfeld_coefficient_mJ_per_K2_per_mol_of_atoms": 0.9, "density_g_per_cm3": 6.06, "volume_Å3_per_atom": 26.09, "magnetic_order": "none", "formation_energy_with_spin_orbit_eV_per_atom": -2.216, "band_gap_with_spin_orbit_eV": 0.0, "states_at_fermi_level_with_spin_orbit_per_eV_per_atom": null, "dimensions_of_bonding": 3, "is_polar": false, "nearest_neighbours_Å": {"Y–Se": 2.83, "Yb–Se": 2.94}, "neighbours": {"Yb": "7 Se at 2.94 to 3.09 Å", "Y1 and Y2": "6 Se at 2.83 to 2.90 Å [YSe₆ octahedron, angles 86 to 99°]", "Se1": "2 Y at 2.83 Å and 3 Yb (2 at 2.94 and 1 at 3.02 Å)", "Se2": "3 Y at 2.84 Å and 2 Yb at 2.96 Å", "Se3": "3 Y (2 at 2.86 and 1 at 2.88 Å) and 2 Yb at 3.09 Å", "Se4": "4 Y (2 at 2.83, 1 at 2.87 and 1 at 2.90 Å)"}, "lowest_mixture_of_other_formulas": [{"formula": "Y2Se3", "space_group": "Fddd", "share_of_atoms": 0.536, "formation_energy_eV_per_atom": -2.192, "structure_is_from": "the Materials Project"}, {"formula": "Yb6YSe8", "space_group": "Fm-3m", "share_of_atoms": 0.268, "formation_energy_eV_per_atom": -2.271, "structure_is_by_analogy": true}, {"formula": "Yb2Y3Se6", "space_group": "C2/m", "share_of_atoms": 0.196, "formation_energy_eV_per_atom": -2.237, "structure_is_by_analogy": true}], "energy_above_that_mixture_meV_per_atom": -2}, "notes_on_the_results": {"notes": ["The values with spin–orbit coupling rest on a further run, with no atom moved. All the others leave it out. The states vary steeply with energy near the Fermi level, so their average can be far from the density at that level itself.", "Through its 7 Se, Yb shares faces with 2 Yb, edges with 2 Yb and 5 Y, and corners with 8 Y. Through its 6 Se, Y1 shares edges with 4 Yb and 4 Y, and corners with 4 Yb and 3 Y (Y–Se–Y 122 to 128°). Through its 6 Se, Y2 shares edges with 1 Yb and 6 Y, and corners with 4 Yb and 3 Y (Y–Se–Y 122 to 128°).", "Learned potentials relaxed some other structures of this formula and put them higher, and DFT didn't calculate them, so one may still be lower. The nearest is in space group I-42d, and is estimated to lie about 40 meV per atom higher.", "The relaxed crystal is itself among the listed phases, one from the Materials Project, and the Materials Project or the COD lists a sample in its space group.", "No lower state came from starting with parallel spins.", "Any gap is under 0.05 eV, as the valence and conduction bands touch or nearly do. They are at most 0.01 eV apart. r²SCAN puts ytterbium's filled 4f states too high, which often closes a gap. In that functional the crystal's electrons nearly fill whole bands, so the real one may well be a semiconductor."]}, "run_times": {"relaxation_and_ground_state": ["The learned potential PET-MAD, first guess at the structure, which DFT may not use (28 atoms): 17 s on 4 vCPUs (AMD EPYC).", "r²SCAN+rVV10 single point, 5 runs (28 atoms): from 14 s (48 k-points, light settings) to 30 s (48 k-points, spin-polarised, light settings) on 16 vCPUs (AMD EPYC), summing to 2.0 min.", "r²SCAN+rVV10 relaxation (28 atoms, 48 k-points, 6 steps): 37 s on 16 vCPUs (AMD EPYC).", "r²SCAN+rVV10 single point with band energies (28 atoms, 56 k-points, bands at 79 k-points): 54 s on 16 vCPUs (AMD EPYC).", "r²SCAN+rVV10 single point with density of states (28 atoms, 32 k-points, 256-point k-mesh for the density of states): 34 s on 16 vCPUs (AMD EPYC).", "r²SCAN+rVV10+SOC single point with density of states (28 atoms, 32 k-points, 256-point k-mesh for the density of states): 32 min on 16 vCPUs (AMD EPYC).", "Together these used 9.7 vCPU-hours."]}}